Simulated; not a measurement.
{"formula": "Be2Sn2AsP3", "space_group": "C2", "property": "band gap under pressure", "method": {"name": "r²SCAN, from cells of slightly less and more volume with the shape and atoms relaxed, at 0 K", "program": "dft", "known_error": "In our tests of r²SCAN on nine mostly stiff crystals without moments, the gap's dE/d ln V was on average 1.0 eV from the measured one and its dE/dP 7 meV per GPa, though a soft crystal's error per GPa can be many times that."}, "notes": ["The slopes leave out spin–orbit coupling, which can change them."], "values": {"gap_slope_with_pressure_meV_per_GPa": -23.7, "gap_slope_with_log_volume_eV": 1.81, "least_direct_gap_slope_with_log_volume_eV": 2.14, "hydrostatic_bulk_modulus_GPa": 76.2}, "structure": {"cell": {"a": 12.241, "b": 5.459, "c": 5.459, "beta": 116.31}, "sites": [["Be", "4c", 0.1285, 0, 0.3872], ["Sn", "4c", 0.1259, 0.5118, 0.872], ["As", "2a", 0, 0.2001, 0], ["P", "2b", 0, 0.8081, 0.5], ["P", "4c", 0.2499, 0.2562, 0.7005]], "relaxed_in": "r²SCAN", "starting_structure": "a calculated one from the Open Quantum Materials Database"}, "ground_state": {"method": "r²SCAN", "program": "dft", "energy_above_hull_meV_per_atom": 6, "band_gap_eV": 1.07, "band_gap_with_spin_orbit_eV": 1.04, "magnetic_order": "none"}, "notes_on_the_results": {"notes": ["With 2% less and more volume (steps of 0.02 in ln V), and the shape and atoms relaxed, the pressure changes by +1.58 and −1.46 GPa, which is a bulk modulus of 76.2 GPa. Each 1% of volume changes a by 0.34%, b by 0.32% and c by 0.34%, and the angles too.", "The r²SCAN gap changes by −38 meV when squeezed and by +35 meV when stretched, so dE/d ln V is 1.81 eV and dE/dP is −23.7 meV per GPa.", "The least direct gap changes by −45 meV when squeezed and by +41 meV when stretched, so its dE/d ln V is 2.14 eV and its dE/dP is −28.1 meV per GPa.", "The remaining notes are on the crystal's structure and ground state.", "At its size, the gap in r²SCAN is typically 20 to 40% too narrow, by our tests, and can be under half the real one."]}, "run_times": {"this_property": ["r²SCAN relaxation in a fixed cell, 7 runs (8 atoms, 245 k-points): from 7 s (1 step) to 19 s (5 steps) on 16 vCPUs (AMD EPYC), summing to 91 s.", "r²SCAN single point with band energies, 3 runs (8 atoms, 60 k-points): from 7 s (bands at 79 k-points) to 14 s (bands at 45 k-points) on 4 vCPUs (AMD EPYC), summing to 28 s.", "Together these used 26 vCPU-minutes."]}}